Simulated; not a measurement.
{"material": "amorphous SiO₂/largely crystalline HfO₂ with an oxide layer of 75% Dy and 25% Ge", "family": "dipole layers between amorphous silica and largely crystalline hafnia", "design": {"dopant": "Ge", "codopant": "Dy", "share": 75}, "added_cations_1e14_per_cm2": {"Dy": 5.44, "Ge": 1.81}, "method": "Learned potentials made this structure. NEP89 quenched the two films, and PET-MAD relaxed them, and then, with every mass set to 25 u, melted the middle of the stack at 5000 K, held it at 3200 K for 4.5 ps, cooled it to 1400 K in 9 ps and then to 100 K, and relaxed it. r²SCAN in our DFT code at 500 eV (PAW, Γ point, dipole correction) then relaxed it for up to 12 steps, towards 0.12 eV/Å. Atoms tagged 0 stayed where the potentials put them, and those tagged 2 moved as one body. The undoped stacks' and crystalline oxides' values were calculated beforehand in our DFT code, with the same PAW files. A threshold shift is the vacuum step of a blank, which is the same stack with a layer of HfO₂, less this stack's. The learned potential is poor for open 4f shells, so it melted Y in place of Dy, and only the DFT relaxation tells the two apart. There Dy is trivalent, with its 4f electrons held in the core, so their levels are left out of the gap.", "check_against_measurements": "This method missed its check: for six elements, differences between mean shifts were 0.32 V off, where 0.25 was allowed and predicting no change gives 0.44. That supports a large change's direction, and not its size. The other quantities are unchecked. Measured with Dy alone, in other stacks: about −0.25 V from a 1 nm cap, of which an unknown share reached the interface (Van Elshocht et al., Journal of Vacuum Science and Technology B 27, 209, 2009). No measured shift was compared for Ge.", "limits": "There is no silicon channel, gate metal or fixed charge, and the layer was put at the interface by hand. The potentials have no explicit long-range electrostatics. PET-MAD's energies favour large dipoles more than r²SCAN's do, so it probably exaggerates differences between layers. The slab's free faces can set its gap. The melt's height is fixed by an assumed volume for each oxide, which the added thickness mostly repeats.", "note": "This is one small glass. Its step scatters from glass to glass by 0.6 to 1.2 V, depending on the layer, so only the mean of many is a prediction. A state's shares are as our DFT code divides it among the atoms, and another division would give other shares.", "caution": "Some of these results are doubtful; see the notes after them.", "zero_of_the_shifts": "The blank only adds HfO₂ to HfO₂, which should shift nothing, yet its vacuum step lies 0.26 ± 0.05 V from that of the stack with no layer, for an unknown cause. So the zero of these shifts is unsure by about that much, and those from the blank were mostly more negative than the measured ones.", "threshold_shift_of_all_cells_V": {"mean": -0.312, "standard_error": 0.073, "cells": 125, "mean_from_the_stack_with_no_layer": -0.043}, "r2SCAN": {"vacuum_step_hafnia_less_silica_eV": -3.111, "slab_gap_eV": 3.247, "highest_filled_state_shares": {"Si": 0.04, "O": 0.94, "Hf": 0.0, "Dy": 0.02, "Ge": 0.0}, "lowest_empty_state_shares": {"Si": 0.0, "O": 0.39, "Hf": 0.61, "Dy": 0.0, "Ge": 0.0}, "threshold_shift_V": 1.332, "largest_force_left_eV_per_angstrom": 0.101, "dopants": {"Dy": {"effective_coordination_number": 5.27, "oxygen_bond_angstrom": 2.229, "share_of_its_oxygens_on_Si": 0.32, "share_of_its_oxygens_on_Hf": 0.64}, "Ge": {"effective_coordination_number": 4.4, "oxygen_bond_angstrom": 1.784, "share_of_its_oxygens_on_Si": 0.62, "share_of_its_oxygens_on_Hf": 0.25}}, "Si_O_Si_bridges": 42, "oxygens_on_one_Si": 13, "O_O_bonds": 0}, "structure_from_the_learned_potentials": {"cell_angstrom": [10.5, 10.5, 29.0], "elements": "Si O O Si O O O O O O O O O O Si O O O O Si O Si O Si O O O Si O O Si O Si Si O O O O O Si O O Si Si Si Si Si O O O O O O Si Si O O O Si Si Si Si O O O O O O Si Si O O O O O Hf O O Hf Hf O O O Hf Hf O Hf O Hf O O Hf O O O O O O O O O O Hf Hf O Hf O Hf Hf Hf O O Hf O O O O O O O O Hf O O O O O O Hf O O Hf O Hf Hf O Hf O Hf Hf Hf O O O Dy O O Dy O Dy O O O O Ge O O Dy O O Dy Ge Dy O O", "tags": "011000001100101101111111010100100110011011101011111001101100001100000110122221121212221222111222221221211121111121112211121121211222111122212122111111111111111111111", "positions_angstrom": [[5.218, 5.362, 7.892], [9.804, 3.5, 13.428], [8.252, 3.75, 9.263], [4.324, 3.213, 6.003], [1.137, 1.319, 5.819], [6.629, 0.207, 6.021], [0.399, 10.289, 7.973], [4.559, 6.758, 7.333], [0.284, 4.561, 9.457], [3.508, 1.87, 12.227], [2.836, 3.386, 5.361], [2.194, 7.564, 6.549], [0.92, 8.426, 9.976], [7.838, 1.337, 8.138], [0.961, 3.118, 9.095], [1.557, 6.225, 11.461], [4.456, 1.588, 6.132], [8.954, 8.963, 9.541], [4.898, 7.292, 11.554], [6.112, 9.89, 14.701], [5.433, 5.538, 9.488], [4.227, 10.016, 9.32], [3.159, 0.546, 9.928], [5.82, 8.627, 11.668], [0.028, 6.51, 5.4], [5.009, 0.589, 15.262], [10.154, 7.907, 7.554], [0.828, 7.701, 11.485], [5.563, 3.87, 5.127], [4.366, 4.037, 7.425], [3.146, 2.724, 13.548], [4.326, 9.26, 6.18], [7.028, 4.199, 5.829], [9.268, 4.989, 9.006], [9.72, 7.516, 11.691], [3.38, 8.829, 8.545], [7.637, 2.713, 6.037], [5.178, 9.618, 10.57], [7.248, 8.072, 11.205], [1.472, 2.885, 6.097], [3.901, 4.926, 11.494], [8.638, 6.305, 9.687], [5.131, 7.046, 15.712], [0.607, 7.782, 6.23], [2.677, 5.502, 12.395], [0.201, 0.11, 6.351], [8.626, 7.694, 10.525], [5.06, 8.669, 15.304], [2.011, 2.001, 14.469], [8.232, 5.943, 14.307], [2.387, 9.577, 15.289], [1.792, 2.91, 7.689], [9.182, 0.542, 6.04], [5.226, 5.763, 11.089], [8.598, 2.139, 9.333], [9.522, 5.233, 7.45], [6.531, 5.264, 11.929], [2.022, 2.84, 10.267], [10.381, 8.952, 8.786], [7.81, 1.194, 6.537], [5.103, 0.162, 6.573], [3.623, 8.076, 7.119], [10.21, 2.085, 9.049], [6.045, 9.353, 13.115], [5.194, 0.178, 8.181], [0.514, 9.245, 5.516], [6.644, 5.122, 7.124], [0.252, 3.848, 5.624], [9.777, 5.136, 5.863], [2.422, 1.469, 11.025], [4.437, 3.089, 14.453], [8.309, 4.967, 5.141], [1.31, 8.48, 12.813], [5.37, 8.419, 22.049], [5.372, 5.7, 21.864], [1.874, 6.954, 23.446], [1.873, 5.701, 21.864], [7.035, 0.933, 14.208], [10.429, 3.39, 18.391], [5.368, 1.699, 23.437], [7.185, 10.147, 19.98], [3.618, 0.406, 23.802], [3.655, 4.418, 20.252], [7.119, 9.536, 22.334], [0.121, 4.292, 22.352], [1.868, 3.174, 22.055], [1.967, 0.361, 19.747], [7.117, 2.846, 23.872], [8.867, 1.699, 23.44], [8.87, 3.177, 22.059], [6.851, 2.584, 16.392], [0.158, 8.686, 18.039], [8.547, 2.306, 18.781], [7.119, 8.1, 23.868], [1.864, 0.45, 21.851], [8.874, 5.705, 21.87], [8.867, 0.452, 21.851], [1.872, 8.421, 22.048], [0.145, 8.034, 16.213], [0.118, 2.845, 23.873], [5.368, 0.448, 21.85], [8.813, 4.782, 17.873], [3.62, 4.289, 22.344], [3.757, 3.124, 18.521], [0.044, 4.572, 20.155], [5.216, 5.94, 19.73], [3.622, 8.102, 23.867], [1.943, 5.708, 19.728], [6.962, 8.591, 17.85], [0.593, 3.549, 14.767], [0.601, 5.412, 15.454], [1.902, 4.147, 18.295], [5.371, 6.952, 23.447], [3.626, 9.734, 20.278], [5.216, 4.608, 18.119], [5.723, 2.183, 18.952], [7.117, 0.404, 23.807], [3.624, 5.657, 23.819], [10.27, 2.712, 16.477], [3.443, 1.723, 19.919], [5.523, 5.962, 14.565], [3.621, 9.537, 22.33], [6.646, 7.321, 19.479], [1.933, 9.776, 18.035], [7.121, 5.658, 23.824], [5.222, 9.787, 18.015], [8.871, 8.423, 22.056], [0.106, 9.741, 20.157], [7.015, 3.574, 18.248], [5.371, 3.173, 22.053], [0.128, 5.658, 23.827], [1.867, 1.699, 23.439], [7.078, 4.612, 20.092], [3.632, 10.252, 16.607], [5.219, 0.409, 19.737], [0.537, 7.032, 19.148], [0.122, 9.539, 22.332], [0.116, 0.404, 23.808], [8.873, 6.956, 23.453], [9.056, 0.605, 19.721], [7.12, 4.291, 22.349], [0.43, 1.722, 19.419], [3.618, 2.846, 23.868], [0.125, 8.102, 23.866], [9.201, 6.323, 16.099], [6.954, 3.416, 13.828], [3.085, 6.44, 13.575], [1.138, 10.47, 13.685], [7.282, 9.626, 15.922], [8.791, 6.172, 19.68], [3.364, 1.609, 17.265], [3.514, 6.876, 19.506], [9.194, 10.23, 17.907], [9.723, 0.728, 14.291], [5.947, 2.264, 14.861], [1.16, 0.815, 11.736], [3.691, 6.848, 16.375], [8.645, 0.983, 16.08], [6.413, 7.034, 16.771], [8.219, 1.569, 10.762], [2.001, 7.329, 15.077], [6.831, 5.202, 13.667], [8.532, 1.95, 12.792], [2.213, 4.068, 13.194], [8.776, 7.678, 18.021]]}, "structure_after_r2SCAN": {"cell_angstrom": [10.5, 10.5, 29.0], "elements": "Si O O Si O O O O O O O O O O Si O O O O Si O Si O Si O O O Si O O Si O Si Si O O O O O Si O O Si Si Si Si Si O O O O O O Si Si O O O Si Si Si Si O O O O O O Si Si O O O O O Hf O O Hf Hf O O O Hf Hf O Hf O Hf O O Hf O O O O O O O O O O Hf Hf O Hf O Hf Hf Hf O O Hf O O O O O O O O Hf O O O O O O Hf O O Hf O Hf Hf O Hf O Hf Hf Hf O O O Dy O O Dy O Dy O O O O Ge O O Dy O O Dy Ge Dy O O", "tags": "011000001100101101111111010100100110011011101011111001101100001100000110122221121212221222111222221221211121111121112211121121211222111122212122111111111111111111111", "positions_angstrom": [[5.218, 5.362, 7.892], [9.421, 3.488, 13.296], [8.231, 3.739, 9.282], [4.324, 3.213, 6.003], [1.137, 1.319, 5.819], [6.629, 0.207, 6.021], [0.399, 10.289, 7.973], [4.559, 6.758, 7.333], [0.253, 4.558, 9.45], [3.372, 1.811, 12.209], [2.836, 3.386, 5.361], [2.194, 7.564, 6.549], [0.867, 8.377, 9.982], [7.838, 1.337, 8.138], [0.93, 3.124, 9.068], [1.264, 6.121, 11.436], [4.456, 1.588, 6.132], [8.919, 8.981, 9.496], [4.665, 7.283, 11.443], [5.782, 9.771, 14.587], [5.38, 5.506, 9.482], [4.186, 10.048, 9.278], [3.118, 0.618, 9.791], [5.656, 8.563, 11.566], [0.028, 6.51, 5.4], [4.631, 0.457, 15.114], [10.154, 7.907, 7.554], [0.632, 7.628, 11.436], [5.563, 3.87, 5.127], [4.366, 4.037, 7.425], [2.834, 2.626, 13.487], [4.326, 9.26, 6.18], [7.028, 4.199, 5.829], [9.239, 4.977, 8.99], [9.519, 7.557, 11.649], [3.38, 8.829, 8.545], [7.637, 2.713, 6.037], [5.046, 9.681, 10.597], [7.048, 8.015, 11.003], [1.472, 2.885, 6.097], [3.643, 4.902, 11.347], [8.578, 6.299, 9.628], [4.661, 6.99, 15.666], [0.607, 7.782, 6.23], [2.427, 5.393, 12.298], [0.201, 0.11, 6.351], [8.486, 7.703, 10.416], [4.66, 8.58, 15.134], [1.642, 1.885, 14.311], [7.808, 5.881, 14.253], [1.957, 9.505, 15.093], [1.792, 2.91, 7.689], [9.182, 0.542, 6.04], [4.987, 5.743, 11.025], [8.594, 2.134, 9.31], [9.522, 5.233, 7.45], [6.221, 5.24, 11.947], [1.933, 2.837, 10.29], [10.381, 8.952, 8.786], [7.81, 1.194, 6.537], [5.103, 0.162, 6.573], [3.623, 8.076, 7.119], [10.193, 2.084, 9.01], [5.896, 9.166, 13.056], [5.194, 0.178, 8.181], [0.514, 9.245, 5.516], [6.644, 5.122, 7.124], [0.252, 3.848, 5.624], [9.777, 5.136, 5.863], [2.35, 1.423, 10.939], [4.029, 2.997, 14.516], [8.309, 4.967, 5.141], [1.113, 8.367, 12.783], [4.968, 8.216, 21.802], [4.969, 5.497, 21.618], [1.471, 6.751, 23.199], [1.47, 5.498, 21.618], [6.67, 0.824, 14.109], [10.04, 3.217, 18.18], [4.966, 1.496, 23.191], [6.794, 9.956, 19.716], [3.216, 0.203, 23.556], [3.279, 4.239, 20.013], [6.717, 9.333, 22.088], [-0.282, 4.088, 22.105], [1.465, 2.971, 21.809], [1.59, 0.198, 19.495], [6.715, 2.643, 23.625], [8.465, 1.496, 23.194], [8.468, 2.974, 21.812], [6.493, 2.409, 16.261], [-0.226, 8.515, 17.825], [8.163, 2.133, 18.57], [6.717, 7.897, 23.622], [1.461, 0.247, 21.604], [8.472, 5.502, 21.624], [8.465, 0.249, 21.605], [1.47, 8.218, 21.801], [-0.269, 7.95, 15.985], [-0.284, 2.642, 23.627], [4.966, 0.245, 21.604], [8.428, 4.618, 17.682], [3.218, 4.086, 22.098], [3.382, 2.942, 18.306], [-0.335, 4.383, 19.939], [4.858, 5.792, 19.484], [3.219, 7.899, 23.62], [1.57, 5.523, 19.482], [6.618, 8.514, 17.783], [0.249, 3.461, 14.583], [0.275, 5.312, 15.283], [1.52, 3.959, 18.067], [4.969, 6.749, 23.2], [3.217, 9.561, 20.04], [4.835, 4.44, 17.885], [5.333, 2.039, 18.768], [6.715, 0.201, 23.56], [3.221, 5.454, 23.573], [9.894, 2.595, 16.269], [3.049, 1.571, 19.748], [5.116, 5.799, 14.655], [3.219, 9.334, 22.084], [6.338, 7.15, 19.41], [1.541, 9.573, 17.819], [6.719, 5.454, 23.578], [4.837, 9.624, 17.849], [8.469, 8.22, 21.81], [-0.275, 9.551, 19.926], [6.632, 3.417, 18.056], [4.968, 2.97, 21.806], [-0.274, 5.455, 23.581], [1.465, 1.496, 23.192], [6.683, 4.429, 19.89], [3.246, 9.996, 16.414], [4.801, 0.262, 19.509], [0.159, 6.809, 18.86], [-0.28, 9.336, 22.086], [-0.287, 0.201, 23.561], [8.471, 6.753, 23.206], [8.688, 0.437, 19.489], [6.718, 4.088, 22.103], [0.031, 1.535, 19.19], [3.216, 2.643, 23.622], [-0.277, 7.899, 23.62], [8.897, 6.18, 15.964], [6.507, 3.331, 13.759], [2.868, 6.297, 13.494], [0.752, 10.41, 13.493], [6.903, 9.497, 15.83], [8.406, 6.0, 19.466], [2.978, 1.35, 17.156], [3.139, 6.7, 19.319], [8.805, 10.056, 17.704], [9.337, 0.69, 14.094], [5.544, 2.12, 14.766], [1.112, 0.666, 11.576], [3.177, 6.956, 16.274], [8.276, 0.855, 15.903], [5.83, 6.991, 16.825], [8.197, 1.501, 10.709], [1.579, 7.271, 14.81], [6.4, 5.12, 13.675], [8.104, 1.952, 12.7], [1.93, 3.961, 13.066], [8.396, 7.508, 17.831]]}, "notes_on_the_results": {"known_limit": "Where our DFT code holds a lanthanide's 4f shell in the core, it uses pslibrary's PAW files with an added f projector. That projector was set by agreement with VASP, so a repeat in VASP isn't wholly independent. "}, "run_times": ["melt and quench of 2 cells with the learned potential PET-MAD, 64 runs (165 atoms): 2,456 to 5,057 s each on 4 vCPUs (AMD EPYC, Intel Xeon).", "r²SCAN relaxation in our DFT code, 128 runs (165 atoms): 150 to 1,393 s each on 16 vCPUs (AMD EPYC, Intel Xeon).", "HSE06 single point in our DFT code, 3 runs (165 atoms): 461 to 1,679 s each on 16 vCPUs (AMD EPYC, Intel Xeon)."]}